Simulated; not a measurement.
{"formula": "C9H7CrO3", "space_group": "P-1", "property": "effective masses", "method": {"name": "r²SCAN+rVV10 without spin–orbit coupling or phonons, as the bare bands' conductivity masses, averaged over each edge's carriers at 300 K", "program": "The DFT code and BoltzTraP2 26.3.1"}, "notes": ["A carrier's mass is the harmonic mean over directions.", "The distance to the next band is the least at one k-point, among the states within 0.1 eV of the edge.", "A density-of-states mass gives the effective density of states at 300 K, and can lie under the conductivity mass where a band isn't parabolic.", "Values are capped at 50 mₑ. A heavier mass is only rough, and the interpolation's noise can make it far too light.", "Coordinates of k are in the reciprocal axes of the conventional cell.", "The remaining notes are on the crystal's structure and ground state.", "In a crystal of molecules, the gap in r²SCAN+rVV10 was typically 35 to 45% narrower than by G₀W₀ in our tests."], "caution": "Some of these results are doubtful; see the notes after them.", "values": {"electron_mass_mₑ": 11, "electron_masses_by_direction_mₑ": {"at 3° from [01−1]": 4.2, "at 15° from a": 35, "at 16° from [1−1−1]": "over 50"}, "electron_density_of_states_mass_mₑ": 12, "effective_density_of_conduction_states_at_300_K_per_cm3": 1e+21, "conduction_bottom_at": "zone-boundary point k = (0.5, 0, 0.5)", "distance_to_the_next_conduction_band_eV": 1.28, "hole_mass_mₑ": "over 50", "hole_masses_by_direction_mₑ": {"at 24° from [101]": 40, "at 8° from [11−1]": 50, "at 18° from [1−1−1]": "over 50"}, "hole_density_of_states_mass_mₑ": 21, "effective_density_of_valence_states_at_300_K_per_cm3": 2.4e+21, "valence_top_at": "Γ", "distance_to_the_next_valence_band_eV": 0.0}, "structure": {"cell": {"a": 7.431, "b": 7.645, "c": 8.235, "alpha": 79.33, "beta": 81.12, "gamma": 63.76}, "sites": [["Cr", "2i", 0.0727, 0.3761, 0.1745], ["H", "2i", 0.021, 0.7631, 0.4845], ["H", "2i", 0.1984, 0.7338, 0.9702], ["H", "2i", 0.1905, 0.0055, 0.0453], ["H", "2i", 0.328, 0.5863, 0.6817], ["H", "2i", 0.3674, 0.7879, 0.3864], ["H", "2i", 0.3591, 0.9745, 0.4891], ["H", "2i", 0.4764, 0.9452, 0.285], ["C", "2i", 0.0177, 0.7881, 0.6098], ["C", "2i", 0.0711, 0.364, 0.797], ["C", "2i", 0.0945, 0.0881, 0.1427], ["C", "2i", 0.1103, 0.7743, 0.8657], ["C", "2i", 0.1528, 0.0757, 0.3024], ["C", "2i", 0.1793, 0.6956, 0.7134], ["C", "2i", 0.2264, 0.4035, 0.3095], ["C", "2i", 0.2981, 0.3443, 0.0325], ["C", "2i", 0.3499, 0.9397, 0.3691], ["O", "2i", 0.1546, 0.2059, 0.7611], ["O", "2i", 0.3233, 0.424, 0.3956], ["O", "2i", 0.4522, 0.3121, 0.9571]], "relaxed_in": "r²SCAN+rVV10", "starting_structure": "a measured one from the Crystallography Open Database"}, "ground_state": {"method": "r²SCAN+rVV10", "program": "dft", "energy_above_hull_meV_per_atom": 343, "magnetic_order": "none"}, "notes_on_the_results": {"notes": ["Electrons, whose edge lies at the zone-boundary point k = (0.5, 0, 0.5): 4.20 mₑ at 3° from [01−1], 34.6 at 15° from a and 280 at 16° from [1−1−1], with a harmonic mean of 11.1. Their density-of-states mass, with all bands and valleys, is 11.6 mₑ. At the edge's own wavevector, the next band lies 1.47 eV higher. Among the states within 0.1 eV of the edge, that vertical distance falls to about 1.28 eV.", "Holes, whose edge lies at Γ: 40.0 mₑ at 24° from [101], 49.9 at 8° from [11−1] and 110 at 18° from [1−1−1], with a harmonic mean of 55. Their density-of-states mass, with all bands and valleys, is 21.1 mₑ. At the edge's own wavevector, the next band lies 0.10 eV lower. Among the states within 0.1 eV of the edge, that vertical distance falls to zero.", "HSE06 puts the valence top at zone-boundary point k = (0, 0.5, 0), so the holes' masses may differ from these.", "The remaining notes are on the crystal's structure and ground state.", "Its volume ends 7% smaller than in the measured structure from which it began. The calculation leaves out thermal and zero-point expansion."], "on_the_method": {"known_error": "We have no test on crystals of molecules or on bands as narrow as its electrons' and holes', whose masses depend strongly on the functional, and whose real carriers often hop as small polarons."}}, "run_times": {"this_property": ["r²SCAN+rVV10 single point with band energies, 5 runs (40 atoms, 3×3×3 k-mesh): from 7 s (bands at 1 k-point) to 38 s (bands at 320 k-points) on 16 vCPUs (AMD EPYC), summing to 2.0 min.", "BoltzTraP2, band interpolation and Boltzmann transport (40 atoms, 5 bands, 335 irreducible k-points): 4 s on 4 vCPUs (Intel Xeon).", "Together these used 32 vCPU-minutes."]}}